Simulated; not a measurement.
{"material": "amorphous Si₃N₄ on Ge", "family": "amorphous insulators on silicon, germanium and other cubic channels", "design": {"channel": "Ge", "host": "Si", "guest": null, "share": 0.3, "nitrogen": 1}, "what": "one periodic stack of amorphous Si₃N₄ and Ge(001), with two interfaces", "formula": "Ge88N108Si73", "method": "A stack is periodic, with two abrupt interfaces on Ge(001), and has no native oxide, interlayer, hydrogen or fixed charge. The insulator has just enough extra anions to take the electrons of the faces' cut bonds. The insulator was melted and quenched between the faces by the learned potential PET-MAD, with every mass set to 25 u, under restraints that keep the channel whole, its back bonds free of anions, the anions apart and the film unpolarised. Then r²SCAN relaxed it for up to about eight steps at one k-point, with the channel's inner planes held, and lined up the two sides by the potentials at their atoms. The insulator's edges are medians over 4 cells of the glass alone, which PET-MAD quenched and r²SCAN relaxed. They are from PBE0 with 1/ε∞ of exact exchange, in one snapshot of PET-MAD's zero-point and 300 K vibrations. The channel's edges are HSE06's at r²SCAN's lattice, with the valence edge raised as spin–orbit coupling raises r²SCAN's. The code is our DFT code, but for the channel's lattice and spin–orbit shift and the glass's ε∞, which are VASP's.", "check_against_measurements": {"summary": "This method failed its check, against internal photoemission from one group on 12 channels and photoemission from seven groups on silicon. Between channels, a change in the insulator's conduction edge over the channel's valence edge was 0.68 eV off (root mean square), where 0.5 was allowed and predicting no change gives 0.70. A change of insulator was 0.69 eV off for electrons, against 0.64, and 0.87 for holes, against 0.92. Without silica, both were about twice as far off as predicting no change. Against internal photoemission, the conduction edges of insulators other than silica lay 0.5 eV too low on silicon, on average, and 0.5 eV too high on germanium. Barriers for holes were 0.7 eV too high on average, and Al₂O₃'s and HfO₂'s on silicon 0.9 to 2.3 eV too high. Nine of the alloy channels weren't compared, SiGe among them. The channel's gap, which the barrier for electrons subtracts, is unchecked, as are the density, the permittivity and the bonds.", "properties": {}}, "caveats": ["The potential feels no long-range field, and it sets where the ions near the interface end up, and so the interface's dipole. Melting eight pairs again in r²SCAN moved their mean barriers by up to 0.7 eV, and the standard errors leave that out.", "A stack has a gap if r²SCAN gives it over 0.3 eV at its one k-point. The others are averaged in, and the mean is unsound if they are the majority.", "By our own rule, a cell is partly crystallised if its cations' strongest Bragg peak is over half a perfect crystal's. Glassy ones have 0.15 to 0.4 of it, and some lie between.", "The hybrid's gaps of these glasses can miss those of real films by about 2 eV either way. Silica's is 9.9 eV against a measured 8.9 (Afanas'ev and Stesmans, 2000)."], "this_stack": {"electron_barrier_ev": null, "hole_barrier_ev": null, "r2scan_gap_at_one_k_point_ev": 0.128}, "mean_of_all_stacks": {"electron_barrier_ev": null, "hole_barrier_ev": null, "percent_with_a_gap": 10.0}, "partly_crystallised": false, "strongest_bragg_peak_of_the_cations": 0.149, "mean_atom_of_the_channel_faces": {"bonds_to_insulator_anions": 2.0, "bonds_to_insulator_cations": 0.5, "bonds_along_the_face": 0.125, "share_with_under_four_bonds": 0.0}, "largest_force_left_ev_angstrom": 0.067, "quench_ps": 13.8, "structure_from_learned_potential": {"lattice_angstrom": [[11.361, 0.0, 0.0], [0.0, 11.361, 0.0], [0.0, 0.0, 32.502]], "sites_fractional": [["Ge", 0.0124, 0.0145, 0.4361], ["Ge", 0.2246, 0.2412, 0.4326], ["Ge", 0.0214, 0.555, 0.4328], ["Ge", 0.2584, 0.6978, 0.465], ["Ge", 0.5179, 0.0883, 0.4626], ["Ge", 0.7437, 0.2662, 0.4371], ["Ge", 0.4945, 0.5078, 0.4302], ["Ge", 0.7315, 0.6976, 0.4379], ["Ge", 0.1265, 0.3953, 0.3919], ["Ge", 0.3795, 0.1261, 0.3974], ["Ge", 0.143, 0.8631, 0.4018], ["Ge", 0.3545, 0.6419, 0.3952], ["Ge", 0.6191, 0.3765, 0.3892], ["Ge", 0.8815, 0.1399, 0.3938], ["Ge", 0.618, 0.8668, 0.4063], ["Ge", 0.8725, 0.6291, 0.388], ["Ge", 0.0053, 0.2603, 0.3494], ["Ge", 0.2476, 0.9965, 0.3523], ["Ge", 0.0072, 0.7633, 0.3508], ["Ge", 0.2565, 0.5046, 0.3483], ["Ge", 0.4951, 0.2471, 0.3492], ["Ge", 0.7468, 0.0017, 0.3552], ["Ge", 0.4981, 0.7535, 0.3531], ["Ge", 0.7495, 0.4972, 0.3477], ["Ge", 0.125, 0.125, 0.3058], ["Ge", 0.375, 0.375, 0.3058], ["Ge", 0.125, 0.625, 0.3058], ["Ge", 0.375, 0.875, 0.3058], ["Ge", 0.625, 0.125, 0.3058], ["Ge", 0.875, 0.375, 0.3058], ["Ge", 0.625, 0.625, 0.3058], ["Ge", 0.875, 0.875, 0.3058], ["Ge", 0.0, 0.0, 0.2622], ["Ge", 0.25, 0.25, 0.2622], ["Ge", 0.0, 0.5, 0.2622], ["Ge", 0.25, 0.75, 0.2622], ["Ge", 0.5, 0.0, 0.2622], ["Ge", 0.75, 0.25, 0.2622], ["Ge", 0.5, 0.5, 0.2622], ["Ge", 0.75, 0.75, 0.2622], ["Ge", 0.125, 0.375, 0.2185], ["Ge", 0.375, 0.125, 0.2185], ["Ge", 0.125, 0.875, 0.2185], ["Ge", 0.375, 0.625, 0.2185], ["Ge", 0.625, 0.375, 0.2185], ["Ge", 0.875, 0.125, 0.2185], ["Ge", 0.625, 0.875, 0.2185], ["Ge", 0.875, 0.625, 0.2185], ["Ge", 0.0, 0.25, 0.1748], ["Ge", 0.25, 0.0, 0.1748], ["Ge", 0.0, 0.75, 0.1748], ["Ge", 0.25, 0.5, 0.1748], ["Ge", 0.5, 0.25, 0.1748], ["Ge", 0.75, 0.0, 0.1748], ["Ge", 0.5, 0.75, 0.1748], ["Ge", 0.75, 0.5, 0.1748], ["Ge", 0.125, 0.125, 0.1311], ["Ge", 0.375, 0.375, 0.1311], ["Ge", 0.125, 0.625, 0.1311], ["Ge", 0.375, 0.875, 0.1311], ["Ge", 0.625, 0.125, 0.1311], ["Ge", 0.875, 0.375, 0.1311], ["Ge", 0.625, 0.625, 0.1311], ["Ge", 0.875, 0.875, 0.1311], ["Ge", 0.9951, 0.9971, 0.0873], ["Ge", 0.2535, 0.2497, 0.0839], ["Ge", 0.0114, 0.4922, 0.0842], ["Ge", 0.2425, 0.7642, 0.089], ["Ge", 0.4948, 0.0004, 0.085], ["Ge", 0.7521, 0.2471, 0.0866], ["Ge", 0.5035, 0.4987, 0.0909], ["Ge", 0.758, 0.7478, 0.0825], ["Ge", 0.138, 0.3727, 0.0343], ["Ge", 0.3642, 0.119, 0.035], ["Ge", 0.1126, 0.8725, 0.0411], ["Ge", 0.3838, 0.6402, 0.0552], ["Ge", 0.6237, 0.3759, 0.0468], ["Ge", 0.8688, 0.1139, 0.041], ["Ge", 0.6123, 0.8699, 0.0416], ["Ge", 0.8947, 0.6103, 0.0362], ["Ge", 0.0205, 0.205, 0.9965], ["Ge", 0.1789, 0.0436, 0.9994], ["Ge", 0.0548, 0.7054, 0.9907], ["Ge", 0.2844, 0.5303, 0.0026], ["Ge", 0.5113, 0.2489, 0.9991], ["Ge", 0.7036, 0.0254, 0.996], ["Ge", 0.5229, 0.6699, 0.9954], ["Ge", 0.7549, 0.4811, 0.9981], ["N", 0.112, 0.517, 0.793], ["N", 0.1816, 0.3135, 0.5991], ["Si", 0.3835, 0.4208, 0.656], ["N", 0.1075, 0.9596, 0.67], ["N", 0.346, 0.8395, 0.8161], ["Si", 0.2305, 0.4517, 0.5851], ["Si", 0.6716, 0.2993, 0.772], ["Si", 0.8361, 0.978, 0.8342], ["Si", 0.3518, 0.1289, 0.6432], ["N", 0.5992, 0.5489, 0.909], ["N", 0.8509, 0.8356, 0.6503], ["N", 0.7506, 0.3734, 0.4837], ["Si", 0.5908, 0.943, 0.8462], ["N", 0.2381, 0.7886, 0.6212], ["N", 0.925, 0.9729, 0.9232], ["N", 0.521, 0.3379, 0.7651], ["N", 0.8594, 0.5623, 0.694], ["N", 0.1762, 0.9876, 0.9459], ["N", 0.0157, 0.7806, 0.7137], ["Si", 0.0533, 0.3089, 0.6303], ["N", 0.8506, 0.9934, 0.7002], ["N", 0.1278, 0.0049, 0.8068], ["N", 0.3974, 0.4809, 0.8901], ["Si", 0.2155, 0.9988, 0.7068], ["Si", 0.3161, 0.9658, 0.9246], ["Si", 0.6205, 0.4447, 0.4946], ["N", 0.5806, 0.8678, 0.7979], ["Si", 0.4037, 0.1215, 0.8377], ["Si", 0.2011, 0.7045, 0.925], ["N", 0.8941, 0.9551, 0.4749], ["N", 0.4795, 0.0066, 0.529], ["N", 0.2548, 0.529, 0.484], ["Si", 0.3341, 0.6788, 0.6295], ["Si", 0.8878, 0.696, 0.7208], ["N", 0.3145, 0.0513, 0.8762], ["N", 0.2107, 0.3838, 0.7417], ["N", 0.6891, 0.7017, 0.5923], ["Si", 0.0657, 0.2857, 0.8567], ["Si", 0.8088, 0.2395, 0.8572], ["N", 0.9537, 0.6093, 0.8513], ["N", 0.5453, 0.7656, 0.5289], ["Si", 0.3898, 0.8052, 0.8683], ["Si", 0.8357, 0.8469, 0.5095], ["N", 0.7273, 0.9402, 0.8655], ["Si", 0.5949, 0.2175, 0.8536], ["N", 0.5385, 0.922, 0.4537], ["N", 0.3354, 0.2698, 0.6703], ["N", 0.0841, 0.2781, 0.681], ["Si", 0.2184, 0.2703, 0.7066], ["Si", 0.6413, 0.5796, 0.7914], ["N", 0.4464, 0.6407, 0.594], ["N", 0.9096, 0.617, 0.7652], ["N", 0.7057, 0.4648, 0.7572], ["N", 0.3469, 0.0859, 0.7927], ["Si", 0.8338, 0.0704, 0.7455], ["N", 0.0956, 0.7526, 0.795], ["Si", 0.5583, 0.9003, 0.5056], ["N", 0.7076, 0.9406, 0.5148], ["N", 0.9133, 0.8455, 0.8386], ["Si", 0.0621, 0.9053, 0.923], ["Si", 0.7704, 0.9862, 0.5629], ["Si", 0.0991, 0.1309, 0.7739], ["Si", 0.9607, 0.1729, 0.5535], ["N", 0.7789, 0.3795, 0.9534], ["N", 0.2444, 0.2907, 0.4892], ["Si", 0.7458, 0.8885, 0.6867], ["N", 0.6191, 0.3566, 0.6886], ["N", 0.9924, 0.4774, 0.4809], ["N", 0.1136, 0.9097, 0.8733], ["N", 0.7316, 0.6939, 0.8114], ["Si", 0.7263, 0.2514, 0.6905], ["N", 0.1389, 0.4087, 0.8695], ["N", 0.6854, 0.9478, 0.9463], ["N", 0.795, 0.9713, 0.7835], ["N", 0.6942, 0.232, 0.8934], ["N", 0.8842, 0.1088, 0.8541], ["Si", 0.8576, 0.4931, 0.7419], ["Si", 0.914, 0.3684, 0.9275], ["N", 0.0912, 0.6699, 0.4688], ["N", 0.0004, 0.1861, 0.6044], ["N", 0.7749, 0.7148, 0.4946], ["Si", 0.2468, 0.514, 0.7692], ["N", 0.1056, 0.1185, 0.5399], ["N", 0.4291, 0.5356, 0.976], ["N", 0.5076, 0.8871, 0.8839], ["Si", 0.4108, 0.6462, 0.7194], ["N", 0.8935, 0.6347, 0.5997], ["N", 0.4552, 0.2722, 0.8441], ["Si", 0.4838, 0.4664, 0.9338], ["Si", 0.1713, 0.0441, 0.8608], ["N", 0.9875, 0.4937, 0.9323], ["N", 0.2009, 0.6423, 0.975], ["N", 0.4358, 0.5003, 0.7011], ["N", 0.859, 0.4778, 0.5509], ["Si", 0.0516, 0.5312, 0.8879], ["N", 0.5456, 0.7563, 0.9483], ["Si", 0.8301, 0.7667, 0.6033], ["N", 0.9538, 0.2217, 0.9437], ["N", 0.4782, 0.4084, 0.4788], ["Si", 0.5439, 0.7496, 0.5834], ["Si", 0.0588, 0.866, 0.8272], ["Si", 0.1502, 0.1656, 0.5867], ["N", 0.7076, 0.262, 0.8193], ["N", 0.5486, 0.0822, 0.8422], ["N", 0.4797, 0.1077, 0.6178], ["N", 0.6119, 0.5225, 0.5431], ["N", 0.4615, 0.6869, 0.8473], ["Si", 0.4661, 0.88, 0.6614], ["N", 0.3022, 0.8102, 0.9102], ["Si", 0.5507, 0.4294, 0.7249], ["N", 0.1983, 0.133, 0.7308], ["N", 0.1861, 0.6101, 0.8847], ["N", 0.6597, 0.0067, 0.5937], ["Si", 0.537, 0.9028, 0.9365], ["Si", 0.2183, 0.9273, 0.634], ["N", 0.1046, 0.143, 0.4539], ["N", 0.5288, 0.3293, 0.9484], ["Si", 0.5105, 0.5612, 0.867], ["Si", 0.6377, 0.6599, 0.5121], ["Si", 0.0859, 0.3807, 0.7746], ["Si", 0.7177, 0.8277, 0.7784], ["Si", 0.6709, 0.2749, 0.9427], ["Si", 0.4745, 0.501, 0.5766], ["N", 0.7366, 0.4556, 0.6232], ["N", 0.0968, 0.2569, 0.8048], ["N", 0.2839, 0.5201, 0.6318], ["N", 0.7774, 0.7404, 0.9042], ["N", 0.4971, 0.405, 0.6183], ["Si", 0.3351, 0.4119, 0.5008], ["N", 0.1148, 0.5271, 0.5576], ["N", 0.5709, 0.4902, 0.8258], ["N", 0.9753, 0.2797, 0.5164], ["N", 0.6474, 0.171, 0.9818], ["Si", 0.6185, 0.0747, 0.6379], ["N", 0.2406, 0.0722, 0.6118], ["N", 0.7542, 0.7842, 0.7274], ["Si", 0.8607, 0.4579, 0.6557], ["Si", 0.4591, 0.3901, 0.8114], ["N", 0.233, 0.8934, 0.7432], ["Si", 0.978, 0.5243, 0.5817], ["N", 0.9666, 0.1432, 0.7464], ["N", 0.2649, 0.6462, 0.7408], ["Si", 0.6287, 0.3576, 0.6362], ["N", 0.5117, 0.6571, 0.7618], ["N", 0.6067, 0.9508, 0.6745], ["N", 0.6836, 0.1326, 0.4628], ["Si", 0.888, 0.4004, 0.5073], ["Si", 0.2663, 0.4899, 0.8639], ["N", 0.8639, 0.8647, 0.5631], ["Si", 0.2867, 0.9557, 0.7894], ["N", 0.833, 0.1062, 0.5403], ["Si", 0.9591, 0.1165, 0.9039], ["Si", 0.7842, 0.0568, 0.4914], ["Si", 0.664, 0.668, 0.9324], ["N", 0.9197, 0.3275, 0.8729], ["Si", 0.8387, 0.7127, 0.854], ["Si", 0.1535, 0.7636, 0.7457], ["N", 0.9527, 0.3794, 0.7508], ["Si", 0.7856, 0.8989, 0.9123], ["N", 0.6852, 0.2049, 0.6428], ["N", 0.4222, 0.7375, 0.676], ["N", 0.3544, 0.4376, 0.5529], ["N", 0.3299, 0.4724, 0.8116], ["Si", 0.1115, 0.2166, 0.5002], ["Si", 0.7588, 0.5564, 0.5834], ["Si", 0.9649, 0.2706, 0.7138], ["N", 0.6798, 0.6176, 0.983], ["N", 0.4294, 0.9858, 0.9566], ["N", 0.8551, 0.3211, 0.6824], ["N", 0.6177, 0.5856, 0.4641], ["N", 0.4806, 0.8706, 0.6068], ["Si", 0.0143, 0.6242, 0.8029], ["N", 0.3416, 0.9887, 0.6722], ["N", 0.06, 0.7638, 0.9372], ["Si", 0.9706, 0.8989, 0.6817], ["N", 0.7278, 0.1897, 0.7382], ["Si", 0.472, 0.7597, 0.8004], ["Si", 0.5077, 0.0029, 0.5798], ["N", 0.0931, 0.1547, 0.8816], ["N", 0.9852, 0.4405, 0.6257], ["Si", 0.1137, 0.5481, 0.5032]]}, "structure_after_r2scan": {"lattice_angstrom": [[11.361, 0.0, 0.0], [0.0, 11.361, 0.0], [0.0, 0.0, 32.502]], "sites_fractional": [["Ge", 0.0063, 0.0092, 0.4359], ["Ge", 0.2228, 0.232, 0.4318], ["Ge", 0.0208, 0.55, 0.4323], ["Ge", 0.2622, 0.6906, 0.4694], ["Ge", 0.5118, 0.0879, 0.4666], ["Ge", 0.7394, 0.2593, 0.4373], ["Ge", 0.4909, 0.5039, 0.4298], ["Ge", 0.7299, 0.6927, 0.4379], ["Ge", 0.1276, 0.3921, 0.3922], ["Ge", 0.3749, 0.1204, 0.3949], ["Ge", 0.1332, 0.8629, 0.3989], ["Ge", 0.3508, 0.6425, 0.3962], ["Ge", 0.6156, 0.3714, 0.389], ["Ge", 0.8773, 0.1374, 0.393], ["Ge", 0.6146, 0.8636, 0.4073], ["Ge", 0.8719, 0.6242, 0.3877], ["Ge", 0.0049, 0.258, 0.3498], ["Ge", 0.2462, 0.9939, 0.3514], ["Ge", 0.0039, 0.7591, 0.3498], ["Ge", 0.2562, 0.5041, 0.3484], ["Ge", 0.4918, 0.2434, 0.3482], ["Ge", 0.7446, 0.999, 0.3551], ["Ge", 0.4962, 0.7501, 0.3532], ["Ge", 0.7466, 0.4934, 0.3478], ["Ge", 0.125, 0.125, 0.3058], ["Ge", 0.375, 0.375, 0.3058], ["Ge", 0.125, 0.625, 0.3058], ["Ge", 0.375, 0.875, 0.3058], ["Ge", 0.625, 0.125, 0.3058], ["Ge", 0.875, 0.375, 0.3058], ["Ge", 0.625, 0.625, 0.3058], ["Ge", 0.875, 0.875, 0.3058], ["Ge", 0.0, 0.0, 0.2622], ["Ge", 0.25, 0.25, 0.2622], ["Ge", 0.0, 0.5, 0.2622], ["Ge", 0.25, 0.75, 0.2622], ["Ge", 0.5, 0.0, 0.2622], ["Ge", 0.75, 0.25, 0.2622], ["Ge", 0.5, 0.5, 0.2622], ["Ge", 0.75, 0.75, 0.2622], ["Ge", 0.125, 0.375, 0.2185], ["Ge", 0.375, 0.125, 0.2185], ["Ge", 0.125, 0.875, 0.2185], ["Ge", 0.375, 0.625, 0.2185], ["Ge", 0.625, 0.375, 0.2185], ["Ge", 0.875, 0.125, 0.2185], ["Ge", 0.625, 0.875, 0.2185], ["Ge", 0.875, 0.625, 0.2185], ["Ge", 0.0, 0.25, 0.1748], ["Ge", 0.25, 0.0, 0.1748], ["Ge", 0.0, 0.75, 0.1748], ["Ge", 0.25, 0.5, 0.1748], ["Ge", 0.5, 0.25, 0.1748], ["Ge", 0.75, 0.0, 0.1748], ["Ge", 0.5, 0.75, 0.1748], ["Ge", 0.75, 0.5, 0.1748], ["Ge", 0.125, 0.125, 0.1311], ["Ge", 0.375, 0.375, 0.1311], ["Ge", 0.125, 0.625, 0.1311], ["Ge", 0.375, 0.875, 0.1311], ["Ge", 0.625, 0.125, 0.1311], ["Ge", 0.875, 0.375, 0.1311], ["Ge", 0.625, 0.625, 0.1311], ["Ge", 0.875, 0.875, 0.1311], ["Ge", 0.9962, 0.9943, 0.0876], ["Ge", 0.2551, 0.2461, 0.0843], ["Ge", 0.0129, 0.4903, 0.0848], ["Ge", 0.2453, 0.7619, 0.0892], ["Ge", 0.492, 0.9996, 0.0846], ["Ge", 0.7525, 0.2444, 0.0874], ["Ge", 0.5062, 0.4961, 0.0917], ["Ge", 0.7627, 0.7383, 0.0823], ["Ge", 0.1366, 0.3673, 0.0354], ["Ge", 0.3624, 0.1154, 0.0345], ["Ge", 0.1151, 0.8697, 0.042], ["Ge", 0.3844, 0.6344, 0.056], ["Ge", 0.6239, 0.371, 0.0476], ["Ge", 0.8718, 0.1138, 0.042], ["Ge", 0.6298, 0.88, 0.0449], ["Ge", 0.8965, 0.6019, 0.0353], ["Ge", 0.0242, 0.1983, 0.9971], ["Ge", 0.1795, 0.0374, 0.0001], ["Ge", 0.0559, 0.7052, 0.9924], ["Ge", 0.2807, 0.5247, 0.0044], ["Ge", 0.5121, 0.2454, 0.0008], ["Ge", 0.7113, 0.0249, 0.9956], ["Ge", 0.5165, 0.6518, 0.996], ["Ge", 0.7559, 0.4706, 0.9988], ["N", 0.1139, 0.5037, 0.7945], ["N", 0.179, 0.3037, 0.5984], ["Si", 0.3699, 0.4112, 0.6536], ["N", 0.1016, 0.9484, 0.6694], ["N", 0.3464, 0.8341, 0.8164], ["Si", 0.2254, 0.4416, 0.5831], ["Si", 0.6794, 0.2961, 0.7741], ["Si", 0.8367, 0.968, 0.8355], ["Si", 0.3459, 0.1173, 0.6423], ["N", 0.5926, 0.5515, 0.9111], ["N", 0.8438, 0.8251, 0.6511], ["N", 0.7471, 0.3669, 0.4834], ["Si", 0.5917, 0.9268, 0.8474], ["N", 0.2307, 0.7814, 0.617], ["N", 0.9264, 0.9648, 0.9245], ["N", 0.5268, 0.3387, 0.7669], ["N", 0.859, 0.5479, 0.6962], ["N", 0.1769, 0.9798, 0.9468], ["N", 0.0093, 0.7732, 0.7143], ["Si", 0.0511, 0.2994, 0.6299], ["N", 0.8428, 0.9831, 0.7009], ["N", 0.1265, 0.9939, 0.8074], ["N", 0.3999, 0.4682, 0.8892], ["Si", 0.21, 0.9872, 0.7063], ["Si", 0.3164, 0.9579, 0.9249], ["Si", 0.6171, 0.4381, 0.4937], ["N", 0.583, 0.8487, 0.7999], ["Si", 0.4027, 0.1095, 0.8376], ["Si", 0.2022, 0.6966, 0.9266], ["N", 0.8921, 0.9473, 0.4752], ["N", 0.4816, 0.0002, 0.5295], ["N", 0.2524, 0.5196, 0.4839], ["Si", 0.3253, 0.6707, 0.6264], ["Si", 0.8855, 0.6842, 0.722], ["N", 0.3148, 0.0414, 0.8765], ["N", 0.215, 0.3699, 0.7429], ["N", 0.6858, 0.6904, 0.5919], ["Si", 0.0665, 0.2754, 0.8574], ["Si", 0.8073, 0.2285, 0.8589], ["N", 0.9587, 0.6, 0.8536], ["N", 0.5438, 0.7576, 0.5283], ["Si", 0.389, 0.7957, 0.868], ["Si", 0.8338, 0.8397, 0.5101], ["N", 0.7284, 0.9282, 0.8666], ["Si", 0.594, 0.2006, 0.8543], ["N", 0.5359, 0.9193, 0.4541], ["N", 0.332, 0.2585, 0.6696], ["N", 0.0844, 0.2666, 0.6802], ["Si", 0.217, 0.259, 0.7066], ["Si", 0.6846, 0.5454, 0.8024], ["N", 0.4405, 0.6318, 0.5922], ["N", 0.9179, 0.607, 0.766], ["N", 0.7424, 0.4418, 0.7699], ["N", 0.3416, 0.0783, 0.7928], ["Si", 0.8307, 0.0604, 0.7464], ["N", 0.0961, 0.7435, 0.7959], ["Si", 0.557, 0.8928, 0.5052], ["N", 0.7064, 0.933, 0.5156], ["N", 0.9158, 0.8369, 0.8405], ["Si", 0.0636, 0.8975, 0.9239], ["Si", 0.768, 0.9795, 0.5638], ["Si", 0.0985, 0.1187, 0.7742], ["Si", 0.9575, 0.1659, 0.5527], ["N", 0.7779, 0.3715, 0.9531], ["N", 0.2416, 0.2813, 0.4884], ["Si", 0.7393, 0.8762, 0.6881], ["N", 0.625, 0.3705, 0.6928], ["N", 0.9876, 0.472, 0.4802], ["N", 0.1148, 0.901, 0.8743], ["N", 0.7428, 0.6796, 0.8157], ["Si", 0.7221, 0.2503, 0.6938], ["N", 0.1404, 0.3983, 0.8702], ["N", 0.6865, 0.9455, 0.947], ["N", 0.7951, 0.9599, 0.7846], ["N", 0.6916, 0.22, 0.8945], ["N", 0.8836, 0.0987, 0.856], ["Si", 0.8716, 0.4794, 0.7442], ["Si", 0.9142, 0.3591, 0.9284], ["N", 0.0921, 0.6638, 0.4684], ["N", 0.9968, 0.1778, 0.6038], ["N", 0.7738, 0.7079, 0.4948], ["Si", 0.2462, 0.5051, 0.7688], ["N", 0.1012, 0.1106, 0.5389], ["N", 0.4219, 0.5264, 0.9754], ["N", 0.5106, 0.8699, 0.8857], ["Si", 0.3917, 0.6411, 0.7169], ["N", 0.8907, 0.6252, 0.6006], ["N", 0.4567, 0.2593, 0.844], ["Si", 0.4814, 0.4587, 0.9341], ["Si", 0.1717, 0.0349, 0.8613], ["N", 0.9899, 0.4827, 0.9338], ["N", 0.2004, 0.6395, 0.9773], ["N", 0.4117, 0.4877, 0.6994], ["N", 0.8557, 0.4702, 0.5507], ["Si", 0.0549, 0.5206, 0.8899], ["N", 0.5532, 0.757, 0.9552], ["Si", 0.8261, 0.7567, 0.6035], ["N", 0.9553, 0.2135, 0.9446], ["N", 0.4751, 0.402, 0.4778], ["Si", 0.54, 0.7392, 0.5823], ["Si", 0.0605, 0.8559, 0.8284], ["Si", 0.1457, 0.1561, 0.5857], ["N", 0.7057, 0.2464, 0.8209], ["N", 0.546, 0.0656, 0.8428], ["N", 0.4745, 0.0967, 0.6178], ["N", 0.6078, 0.5131, 0.5427], ["N", 0.454, 0.6754, 0.8459], ["Si", 0.4596, 0.868, 0.66], ["N", 0.3032, 0.8015, 0.9109], ["Si", 0.5183, 0.4128, 0.7231], ["N", 0.1955, 0.1217, 0.7304], ["N", 0.1896, 0.5983, 0.8872], ["N", 0.6597, 0.0051, 0.5955], ["Si", 0.5371, 0.8985, 0.9381], ["Si", 0.2112, 0.9177, 0.6325], ["N", 0.1003, 0.1365, 0.4529], ["N", 0.5288, 0.3236, 0.9494], ["Si", 0.5096, 0.5571, 0.8679], ["Si", 0.6371, 0.652, 0.5121], ["Si", 0.0921, 0.3669, 0.7758], ["Si", 0.7183, 0.8133, 0.7801], ["Si", 0.6693, 0.267, 0.9434], ["Si", 0.4704, 0.4919, 0.5759], ["N", 0.7338, 0.4468, 0.624], ["N", 0.0974, 0.2432, 0.8057], ["N", 0.2754, 0.5121, 0.6289], ["N", 0.781, 0.7333, 0.9076], ["N", 0.4915, 0.3992, 0.6192], ["Si", 0.3325, 0.4022, 0.5], ["N", 0.1103, 0.5166, 0.5563], ["N", 0.5765, 0.4803, 0.8288], ["N", 0.9722, 0.2724, 0.5156], ["N", 0.6477, 0.167, 0.9835], ["Si", 0.6116, 0.0673, 0.6399], ["N", 0.235, 0.0624, 0.6108], ["N", 0.7525, 0.7711, 0.729], ["Si", 0.8588, 0.4476, 0.6564], ["Si", 0.4608, 0.3821, 0.8138], ["N", 0.2274, 0.8836, 0.7432], ["Si", 0.9747, 0.5154, 0.5815], ["N", 0.9658, 0.1296, 0.7464], ["N", 0.2467, 0.634, 0.7379], ["Si", 0.6219, 0.3573, 0.6393], ["N", 0.4846, 0.6597, 0.7564], ["N", 0.5996, 0.9384, 0.6751], ["N", 0.6835, 0.1257, 0.4634], ["Si", 0.8849, 0.3938, 0.5068], ["Si", 0.2675, 0.4806, 0.864], ["N", 0.8602, 0.856, 0.5642], ["Si", 0.2835, 0.9464, 0.7894], ["N", 0.8306, 0.0984, 0.5405], ["Si", 0.9603, 0.1074, 0.9051], ["Si", 0.7823, 0.0491, 0.4914], ["Si", 0.6658, 0.6637, 0.9361], ["N", 0.9196, 0.3175, 0.8737], ["Si", 0.8465, 0.7057, 0.858], ["Si", 0.1457, 0.7538, 0.7453], ["N", 0.9654, 0.3658, 0.7492], ["Si", 0.7873, 0.8922, 0.9138], ["N", 0.6634, 0.2029, 0.649], ["N", 0.4075, 0.726, 0.6723], ["N", 0.3518, 0.426, 0.5522], ["N", 0.3321, 0.4644, 0.8117], ["Si", 0.1082, 0.2084, 0.4991], ["Si", 0.756, 0.5463, 0.5836], ["Si", 0.9659, 0.2571, 0.7129], ["N", 0.6758, 0.605, 0.9854], ["N", 0.4291, 0.9826, 0.9566], ["N", 0.8543, 0.3088, 0.6823], ["N", 0.6165, 0.5798, 0.4639], ["N", 0.4796, 0.8607, 0.6059], ["Si", 0.0189, 0.614, 0.8047], ["N", 0.3347, 0.9761, 0.671], ["N", 0.0601, 0.756, 0.9377], ["Si", 0.9636, 0.8895, 0.6819], ["N", 0.7269, 0.1839, 0.7402], ["Si", 0.4664, 0.746, 0.7981], ["Si", 0.5077, 0.9941, 0.58], ["N", 0.0939, 0.1453, 0.8823], ["N", 0.9823, 0.4307, 0.6257], ["Si", 0.1105, 0.5392, 0.5021]]}, "definitions": "The barrier for holes is the channel's valence edge less the insulator's, and that for electrons is the insulator's conduction edge less the channel's. By our own rule, the glass's valence edge passes over one filled level for every 20 anions, which in oxides usually puts it 0.2 to 0.7 eV under the highest, and with nitrogen can put it further. Its conduction edge passes over up to as many empty levels that are spread over fewer than ten atoms.", "notes_on_the_results": {"why_null": "Most of this design's stacks have no gap, so charge can cross their interfaces and pin the line-up. The mean barriers are left null, as are those of each stack with no gap."}, "run_times": ["r²SCAN and HSE06 on the channel's crystal in our DFT code (8 atoms): 44 s on 16 vCPUs (Intel Xeon).", "melt, quench and vibrations of the glass with PET-MAD, 6 runs (133 atoms): 1,193 to 2,616 s each on 4 vCPUs (AMD EPYC, Intel Xeon).", "r²SCAN relaxation of the glass in our DFT code, 4 runs (133 atoms): 79 to 290 s each on 16 vCPUs (AMD EPYC, Intel Xeon).", "levels of the glass in our DFT code, once with HSE06 and twice with dielectric-dependent PBE0, 4 runs (133 atoms): 159 to 554 s each on 16 vCPUs (AMD EPYC).", "r²SCAN relaxation of the glass in our DFT code, with no result, 2 runs: 426 to 489 s each on 16 vCPUs (AMD EPYC, Intel Xeon).", "melt and quench of the insulator on the channel with PET-MAD, 10 runs (269 atoms): 846 to 1,929 s each on 16 vCPUs (AMD EPYC, Intel Xeon).", "r²SCAN relaxation of the stack in our DFT code, 10 runs (269 atoms): 257 to 773 s each on 16 vCPUs (AMD EPYC, Intel Xeon)."]}